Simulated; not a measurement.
{"series": "Al in place of Si at the dislocations of Si", "what_changes": "the dislocation", "about": "These values are gathered from the members' own records, and the series may have further members that aren't given here. A pair of members is compared in the methods that have both. The methods disagree on it if two put it in opposite orders, each by more than any stated margin, and it's otherwise too close to tell if one is within that margin. Signs are counted likewise. A percentage is null where the mean size is within the margin. Agreement between methods doesn't show that they're right.", "quantities": [{"quantity": "the binding energy at the best place found, with the Fermi level at mid-gap unless a note says otherwise, in eV (positive for attraction)", "methods_and_checks": ["Plane-wave PAW DFT, on periodic arrays of dislocations 1 to 4 nm apart. r²SCAN relaxed the structures, and the other methods are single points. This kind of calculation missed its small check against measurements. In Si, r²SCAN binds neutral O 44% and neutral B 90% more strongly than measured, and neutral Au 53% more weakly, though measurements average over sites. A weaker check of sites, mostly against images of nitride alloys, passed with 9 of 10: in eight cases in GaN, AlN and diamond (four from one experiment) r²SCAN puts the solute on the observed side of the core, as its size alone would, and in GaN it picks the dislocation that gathers more Al, but not the one that gathers more Mg. Binding energies in other hosts, and the charge levels, are unchecked."], "members": [{"member": "30° Shockley partial", "note": "Its charge is −1 at the core and −1 in the perfect crystal.", "r²SCAN": 0.34, "HSE06": 0.35, "dielectric-dependent r²SCAN hybrid": 0.35}, {"member": "90° Shockley partial (double period)", "note": "Its charge is −1 at the core and −1 in the perfect crystal.", "r²SCAN": 0.49, "HSE06": 0.51, "dielectric-dependent r²SCAN hybrid": 0.5}, {"member": "90° Shockley partial (single period)", "note": "Its charge is −1 at the core and −1 in the perfect crystal.", "r²SCAN": 0.47, "HSE06": 0.48, "dielectric-dependent r²SCAN hybrid": 0.48}, {"member": "Frank partial of interstitial type", "note": "Its charge is −1 at the core and −1 in the perfect crystal.", "r²SCAN": 0.68, "HSE06": 0.69, "dielectric-dependent r²SCAN hybrid": 0.69}, {"member": "Frank partial of vacancy type", "note": "Its charge is −1 at the core and −1 in the perfect crystal.", "r²SCAN": 0.67, "HSE06": 0.69, "dielectric-dependent r²SCAN hybrid": 0.68}, {"member": "perfect 60° dislocation (glide set)", "note": "Its charge is −1 at the core and −1 in the perfect crystal. In r²SCAN the clean cell would itself take up charge at that Fermi level, so the neutral line isn't the true reference there.", "r²SCAN": 0.8, "HSE06": 0.82, "dielectric-dependent r²SCAN hybrid": 0.82}, {"member": "Lomer edge dislocation", "note": "Its charge is −1 at the core and −1 in the perfect crystal. Its record lists doubts.", "r²SCAN": 0.99, "HSE06": 1.02, "dielectric-dependent r²SCAN hybrid": 1.02}, {"member": "perfect screw dislocation (glide set)", "note": "Its charge is −1 at the core and −1 in the perfect crystal.", "r²SCAN": 0.36, "HSE06": 0.36, "dielectric-dependent r²SCAN hybrid": 0.36}], "agreement": {"margin": 0.03, "all methods": {"on_each_member's_sign": {"agree": 8, "disagree": 0}, "on_each_pair's_order": {"agree": 25, "disagree": 0, "too_close_to_tell": 3}}, "HSE06 against r²SCAN": {"on_each_member's_sign": {"agree": 8, "disagree": 0}, "on_each_pair's_order": {"agree": 25, "disagree": 0, "too_close_to_tell": 3}, "mean_difference": 0.015, "mean_absolute_difference_as_percent_of_the_mean_size": 2.5, "mean_absolute_difference_in_changes_between_members_as_percent_of_their_mean_size": 4.0}, "dielectric-dependent r²SCAN hybrid against r²SCAN": {"on_each_member's_sign": {"agree": 8, "disagree": 0}, "on_each_pair's_order": {"agree": 25, "disagree": 0, "too_close_to_tell": 3}, "mean_difference": 0.0125, "mean_absolute_difference_as_percent_of_the_mean_size": 2.1, "mean_absolute_difference_in_changes_between_members_as_percent_of_their_mean_size": 3.4}}}]}